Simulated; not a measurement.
{"formula": "RhGe2", "space_group": "I4/mcm", "property": "optical response and colour of a metal", "method": {"name": "r²SCAN", "program": "dft", "known_error": "In our tests on 21 metals, its reflectance near 633 nm missed the measured one by 4 percentage points in the median, but by 19 to 28 in copper, TiN and AuAl₂, and in an earlier test by 38 in VN."}, "notes": ["The spectrum is that of independent particles, without local fields or spin–orbit coupling. The free electrons' damping isn't calculated, but taken as 0.1 eV. The transitions between bands are smeared by 0.1 eV, and their lifetimes, which would smooth peaks and dips, are left out.", "A reflectance is a flat surface's at normal incidence, and the colour is that of its mirror reflection in daylight. They and ε are means over polarisations. The film is free-standing and has that mean ε, and the sunlight is AM1.5G. The sphere is far smaller than the wavelength, and a value for a range is a mean over photon energy.", "The lowest plasmon is taken as the first energy at which ε₁ rises through zero with an ε₂ under 2, or under 5 if that zero is sharp. The strongest peak of energy loss can lie far higher. Over 8 eV ε₁ often grazes zero, so the plasmon can be many eV wide, and another zero could have counted. Its energy hasn't been tested against measurement."], "values": {"unscreened_plasma_energy_of_free_electrons_eV": 5.59, "least_unscreened_plasma_energy_over_polarisations_eV": 4.85, "polarisation_of_plasmon_and_onset": "across c", "lowest_plasmon_eV": 18.57, "interband_onset_eV": null, "reflectance_percent": {"450 nm": 47, "550 nm": 51, "633 nm": 56, "650 nm": 57}, "permittivity_at_633_nm": {"ε1": -1.6, "ε2": 21}, "interband_ε2": {"0.5 eV": 34, "0.75 eV": 24, "1 eV": 23, "1.25 eV": 23, "1.5 eV": 25, "2 eV": 20, "3 eV": 16, "5 eV": 15}, "plasmonic_quality_−ε1/ε2_at_633_nm": 0.08, "colour_CIELAB": {"L*": 77, "a*": 2, "b*": 4, "C*": 5}, "sunlight_absorbed_by_an_opaque_piece_percent": 42, "daylight_through_a_10_nm_film_percent": 24, "width_of_hyperbolic_range_eV": 0.0, "absorption_of_a_small_sphere_in_water_um2_per_um3": {"400 to 700 nm": 13, "700 to 1350 nm": 5.4}, "mean_interband_ε2_from_800_to_2500_nm": 25}, "structure": {"cell": {"a": 5.852, "c": 5.494}, "sites": [["Rh", "4a", 0, 0, 0.25], ["Ge", "8h", 0.1531, 0.6531, 0]], "relaxed_in": "r²SCAN", "starting_structure": "a calculated one from the Alexandria database"}, "ground_state": {"method": "r²SCAN", "program": "dft", "energy_above_hull_meV_per_atom": 123, "magnetic_order": "none"}, "notes_on_the_results": {"notes": ["The free electrons' plasma energy is 5.59 eV (5.9 across c and 4.8 along c). The plasmon is given for light polarised across c, where the crystal conducts best. That polarisation's ε₁ first rises through zero at 2.32 eV, but with an ε₂ of 18 that is too damped to count as a plasmon. The lowest zero that is sharp, or has little loss, is the plasmon at 18.57 eV.", "For light polarised across c, the ε₂ of the transitions between bands is already over 1 at 0.3 eV, the lowest energy that is looked at, so no onset is given. A clear window, in which it stays under 1 just above the plasmon, is looked for only where the plasmon lies under 5 eV.", "At 633 nm, by axis, ε is −4.5 + 23i across c and 4.0 + 19i along c. Depending on the polarisation, it reflects 60% across c and 50% along c, a contrast of 10 points.", "The absorption of a small sphere of it in water has no strong, clear peak between 0.5 and 5 eV, but rises to 36 μm² per μm³ by 5 eV. The sphere's plasmon needs ε₁ near −3.5 and a small ε₂.", "From 1.17 eV to 2.32 eV, ε₁ is negative for one polarisation and positive for another, and that is the widest of several such stretches. But to count as hyperbolic it has to be larger in size than ε₂ in both, and no such range is 0.05 eV wide. Within that stretch it comes nearest at 1.92 eV, where ε is −4.8 + 24i across c and 4.1 + 19i along c.", "The remaining notes are on the crystal's structure and ground state.", "Another structure of this formula, one built by analogy in space group Cmce, lies 57 meV per atom below the crystal."]}, "run_times": {"this_property": ["r²SCAN single point with independent-particle optics (6 atoms, 9×9×9 k-mesh, 85 bands, k·p interpolation between the k-points): 78 s on 4 vCPUs (Intel Xeon)."]}}